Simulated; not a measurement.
{"material": "amorphous Ba₀.₆Ta₀.₄O₁.₆ on monolayer MoSe₂", "family": "amorphous insulators on monolayer channels", "design": {"channel": "MoSe2", "host": "Ba", "guest": "Ta", "share": 0.4, "nitrogen": 0}, "what": "one periodic stack of amorphous Ba₀.₆Ta₀.₄O₁.₆ and monolayer MoSe₂, with two interfaces", "formula": "Ba27Mo12Ta18H8O76Se24", "method": "A stack is periodic, with one perfect trigonal prismatic sheet of 12 formula units between the two faces of a film of the insulator. The film was melted and quenched alone by the learned potential PET-MAD, with every mass set to 25 u, and four hydrogens on each face, which extra anions balance (two H₂O in an oxide). Restraints kept it within 21 Å, the anions apart, and each hydrogen on an anion near its face. That potential, with D3's dispersion, laid the sheet on the film and set the stack's height. Then r²SCAN+rVV10 relaxed its atoms for up to about eight steps at Γ, and r²SCAN at one other k-point lined up the sheet and the film's middle by the potentials at their atoms. The insulator's edges are medians over 6 cells of the glass alone, which PET-MAD quenched and r²SCAN relaxed. They are from PBE0 with 1/ε∞ of exact exchange, in one snapshot of PET-MAD's zero-point and 300 K vibrations. The sheet is cut from the 2H crystal, as r²SCAN+rVV10 relaxes that. Its edges are the free sheet's in HSE06, each moved as spin–orbit coupling moves r²SCAN's. The code is our DFT code, but for the crystal, the spin–orbit shifts and the glass's ε∞, which are VASP's.", "check_against_measurements": {"summary": "This method failed its check, against 20 barriers for holes by photoemission on MoS₂ and WS₂ of one or more layers. A change of insulator was 1.31 eV off (root mean square), where 0.5 was allowed and predicting no change gives 1.28. The values were 1.0 eV off, and the worst, one each of TiO₂ and ZnO, 2.5 eV. Three changes of channel on silica were 0.95 eV off, against 0.57. Six conduction edges by internal photoemission were from 0.4 eV too low to 1.4 eV too high. These figures are from before hydrogen was tethered to the anions in the melt. The channel's gap, which the barrier for electrons subtracts, is unchecked, as are the density, the permittivity and the bonds.", "properties": {}}, "caveats": ["The barriers rest on the dipoles of the film's faces, which the potential and the assumed amount of hydrogen set, and the standard errors leave that out. The potential feels no long-range field, and nothing keeps a film unpolarised. So a stack's barriers are for the film's middle, between faces whose own can differ by 2 eV. An insulator that is grown on a sheet may meet it quite differently, and its screening of the sheet's gap isn't included.", "A stack has a gap if r²SCAN gives it over 0.3 eV at its one k-point. The others are averaged in, and the mean is unsound if they are the majority.", "By our own rule, a cell is partly crystallised if its cations' strongest Bragg peak is over half a perfect crystal's. Glassy ones have 0.15 to 0.4 of it, and some lie between.", "The hybrid's gaps of these glasses can miss those of real films by about 2 eV either way. Silica's is 9.9 eV against a measured 8.9 (Afanas'ev and Stesmans, 2000).", "The quick quench leaves defects in some films, such as molecules of water, or silicon with under four anions."], "this_stack": {"electron_barrier_ev": 3.455, "hole_barrier_ev": 0.657, "r2scan_gap_at_one_k_point_ev": 0.951}, "mean_of_all_stacks": {"electron_barrier_ev": 3.203, "hole_barrier_ev": 0.907, "percent_with_a_gap": 100.0}, "partly_crystallised": false, "strongest_bragg_peak_of_the_cations": 0.248, "closest_pair_across_without_hydrogen": {"atoms": "Se–O", "angstrom": 3.03}, "hydrogens_on_no_anion": 0, "oxygens_with_two_or_more_hydrogens": 1, "quench_ps": 14.7, "structure_from_learned_potential": {"lattice_angstrom": [[11.46, 0.0, 0.0], [-5.73, 9.924, 0.0], [0.0, 0.0, 28.41]], "sites_fractional": [["Mo", 0.1766, 0.7075, 0.0647], ["Se", 0.8444, 0.3766, 0.0063], ["Se", 0.8433, 0.3736, 0.1231], ["Mo", 0.3411, 0.0403, 0.0645], ["Se", 0.0079, 0.7078, 0.0081], ["Se", 0.0106, 0.7071, 0.1238], ["Mo", 0.1769, 0.208, 0.0657], ["Se", 0.8439, 0.879, 0.0106], ["Se", 0.8424, 0.8762, 0.1246], ["Mo", 0.3428, 0.5404, 0.0647], ["Se", 0.0103, 0.208, 0.0072], ["Se", 0.0114, 0.2109, 0.1242], ["Mo", 0.51, 0.8742, 0.0645], ["Se", 0.1765, 0.5412, 0.0063], ["Se", 0.1771, 0.5419, 0.1228], ["Mo", 0.5077, 0.3756, 0.0652], ["Se", 0.174, 0.0404, 0.0069], ["Se", 0.1787, 0.0424, 0.1243], ["Mo", 0.6743, 0.7071, 0.0665], ["Se", 0.3417, 0.3735, 0.0066], ["Se", 0.343, 0.3756, 0.1236], ["Mo", 0.844, 0.0459, 0.0664], ["Se", 0.5103, 0.7067, 0.007], ["Se", 0.5072, 0.7073, 0.1234], ["Mo", 0.6781, 0.2095, 0.0642], ["Se", 0.3428, 0.874, 0.006], ["Se", 0.3443, 0.8747, 0.122], ["Mo", 0.8425, 0.5399, 0.066], ["Se", 0.5088, 0.209, 0.0068], ["Se", 0.5094, 0.2088, 0.1214], ["Mo", 0.0118, 0.8761, 0.0667], ["Se", 0.6758, 0.5412, 0.0083], ["Se", 0.6745, 0.5399, 0.1242], ["Mo", 0.0099, 0.3754, 0.0649], ["Se", 0.678, 0.0417, 0.0064], ["Se", 0.6747, 0.0426, 0.1228], ["O", 0.8473, 0.5724, 0.8585], ["Ba", 0.2617, 0.3042, 0.8199], ["Ta", 0.1118, 0.941, 0.8524], ["Ta", 0.7124, 0.01, 0.3376], ["Ba", 0.5486, 0.2203, 0.3667], ["O", 0.8291, 0.4332, 0.5052], ["Ba", 0.5138, 0.3863, 0.4938], ["Ta", 0.9944, 0.5788, 0.3687], ["O", 0.2969, 0.4335, 0.4547], ["O", 0.1132, 0.5745, 0.7839], ["Ba", 0.5328, 0.0892, 0.2271], ["Ba", 0.0876, 0.614, 0.8745], ["O", 0.4977, 0.0057, 0.6395], ["O", 0.1929, 0.3284, 0.2774], ["Ba", 0.2443, 0.6068, 0.4889], ["O", 0.3215, 0.8809, 0.4753], ["O", 0.8999, 0.4111, 0.7317], ["Ta", 0.8984, 0.4361, 0.6655], ["O", 0.3882, 0.5266, 0.8795], ["O", 0.5892, 0.5468, 0.3594], ["O", 0.0279, 0.2744, 0.78], ["O", 0.5004, 0.3598, 0.8672], ["O", 0.3875, 0.1861, 0.7196], ["O", 0.3659, 0.6596, 0.5832], ["O", 0.1462, 0.0569, 0.7811], ["Ba", 0.949, 0.7024, 0.4847], ["O", 0.1182, 0.0342, 0.2855], ["O", 0.8826, 0.6885, 0.3903], ["Ba", 0.4758, 0.9872, 0.5467], ["O", 0.2748, 0.1977, 0.4461], ["Ta", 0.2799, 0.0299, 0.7527], ["O", 0.6916, 0.6599, 0.4576], ["Ta", 0.4797, 0.5861, 0.5909], ["Ba", 0.857, 0.9865, 0.7709], ["O", 0.547, 0.5687, 0.6484], ["O", 0.1134, 0.9314, 0.4498], ["O", 0.5356, 0.864, 0.4777], ["Ba", 0.7579, 0.903, 0.5145], ["O", 0.7132, 0.3543, 0.664], ["O", 0.9323, 0.3399, 0.8616], ["Ta", 0.0978, 0.4338, 0.7462], ["O", 0.7619, 0.8642, 0.3782], ["O", 0.6856, 0.2949, 0.8378], ["O", 0.3413, 0.254, 0.3391], ["O", 0.417, 0.0402, 0.7918], ["O", 0.2803, 0.4861, 0.7515], ["O", 0.6389, 0.6223, 0.8477], ["O", 0.0702, 0.7284, 0.3281], ["Ba", 0.614, 0.475, 0.2698], ["Ba", 0.9426, 0.6772, 0.7561], ["Ta", 0.6699, 0.453, 0.8366], ["O", 0.8128, 0.7878, 0.7208], ["O", 0.5044, 0.1802, 0.4553], ["Ta", 0.7799, 0.3062, 0.5512], ["Ta", 0.1491, 0.9987, 0.5638], ["Ba", 0.0355, 0.0101, 0.3753], ["Ta", 0.2589, 0.2106, 0.2807], ["O", 0.8267, 0.4236, 0.3567], ["O", 0.1823, 0.0931, 0.6192], ["O", 0.4699, 0.7799, 0.6934], ["Ba", 0.6447, 0.2276, 0.7467], ["Ta", 0.5406, 0.7123, 0.8614], ["O", 0.0619, 0.5784, 0.2397], ["O", 0.0849, 0.3575, 0.5127], ["O", 0.6629, 0.469, 0.772], ["Ba", 0.8212, 0.7558, 0.6337], ["Ba", 0.9423, 0.3265, 0.2824], ["O", 0.7859, 0.9707, 0.2801], ["O", 0.7131, 0.0504, 0.7108], ["O", 0.2202, 0.8777, 0.7155], ["O", 0.0839, 0.8312, 0.9044], ["O", 0.2462, 0.1093, 0.8729], ["O", 0.7347, 0.3452, 0.2363], ["O", 0.6077, 0.266, 0.5653], ["O", 0.0381, 0.5796, 0.4326], ["O", 0.3569, 0.9874, 0.3955], ["O", 0.619, 0.0209, 0.3958], ["O", 0.6868, 0.899, 0.6154], ["Ta", 0.6338, 0.8044, 0.2584], ["Ta", 0.6001, 0.9362, 0.6642], ["Ba", 0.3534, 0.7834, 0.7756], ["O", 0.3152, 0.0828, 0.5247], ["O", 0.1245, 0.1479, 0.531], ["O", 0.7601, 0.1524, 0.5235], ["O", 0.7343, 0.718, 0.2438], ["Ba", 0.8601, 0.2715, 0.4331], ["Ba", 0.8259, 0.7432, 0.9117], ["O", 0.2793, 0.8946, 0.236], ["Ba", 0.4738, 0.1269, 0.8817], ["Ba", 0.0129, 0.7967, 0.2502], ["O", 0.1008, 0.508, 0.3452], ["O", 0.0839, 0.4388, 0.6764], ["Ta", 0.7219, 0.6887, 0.394], ["Ba", 0.4554, 0.2592, 0.6344], ["O", 0.6512, 0.1129, 0.306], ["Ta", 0.3037, 0.044, 0.4554], ["O", 0.1569, 0.8397, 0.8111], ["O", 0.4037, 0.2447, 0.2411], ["O", 0.5725, 0.868, 0.2117], ["O", 0.6472, 0.8214, 0.9073], ["Ba", 0.2855, 0.7252, 0.2976], ["Ta", 0.1541, 0.2611, 0.4775], ["Ba", 0.3234, 0.4754, 0.363], ["O", 0.3837, 0.7602, 0.8718], ["O", 0.457, 0.6081, 0.2653], ["O", 0.3788, 0.4064, 0.5725], ["Ba", 0.1121, 0.295, 0.5986], ["O", 0.9386, 0.9142, 0.8463], ["O", 0.1918, 0.8617, 0.5766], ["O", 0.5753, 0.7964, 0.8028], ["O", 0.9613, 0.879, 0.5551], ["O", 0.3646, 0.7239, 0.3986], ["O", 0.5546, 0.8235, 0.3165], ["O", 0.0106, 0.168, 0.4379], ["O", 0.8825, 0.1494, 0.354], ["Ba", 0.5598, 0.6148, 0.7368], ["Ta", 0.449, 0.8903, 0.4255], ["Ba", 0.237, 0.7466, 0.6429], ["O", 0.6299, 0.6594, 0.5537], ["O", 0.907, 0.3603, 0.6026], ["O", 0.9594, 0.6169, 0.66], ["H", 0.2708, 0.8417, 0.2085], ["H", 0.4051, 0.5591, 0.2382], ["H", 0.7938, 0.4018, 0.2117], ["H", 0.0798, 0.567, 0.2074], ["H", 0.8397, 0.3211, 0.8542], ["H", 0.4324, 0.473, 0.8855], ["H", 0.3878, 0.7803, 0.905], ["H", 0.9597, 0.3112, 0.8332]]}, "structure_after_r2scan": {"lattice_angstrom": [[11.46, 0.0, 0.0], [-5.73, 9.924, 0.0], [0.0, 0.0, 28.41]], "sites_fractional": [["Mo", 0.2303, 0.7238, 0.068], ["Se", 0.8983, 0.392, 0.0095], ["Se", 0.8969, 0.3896, 0.1267], ["Mo", 0.3962, 0.0573, 0.0674], ["Se", 0.0633, 0.7241, 0.01], ["Se", 0.0642, 0.7243, 0.1269], ["Mo", 0.2309, 0.2241, 0.0685], ["Se", 0.9001, 0.8952, 0.012], ["Se", 0.8978, 0.8919, 0.1275], ["Mo", 0.3976, 0.5575, 0.0684], ["Se", 0.0642, 0.2248, 0.0101], ["Se", 0.0652, 0.2261, 0.1274], ["Mo", 0.5656, 0.8902, 0.0677], ["Se", 0.2309, 0.5577, 0.0095], ["Se", 0.2313, 0.5583, 0.1269], ["Mo", 0.5624, 0.3916, 0.0682], ["Se", 0.2296, 0.0575, 0.0091], ["Se", 0.2324, 0.0582, 0.1274], ["Mo", 0.7305, 0.7242, 0.0689], ["Se", 0.3959, 0.3907, 0.0095], ["Se", 0.397, 0.3913, 0.1274], ["Mo", 0.8977, 0.0603, 0.0692], ["Se", 0.564, 0.7224, 0.0099], ["Se", 0.5642, 0.7241, 0.1272], ["Mo", 0.7309, 0.2243, 0.0676], ["Se", 0.3977, 0.8899, 0.0091], ["Se", 0.3991, 0.8908, 0.1252], ["Mo", 0.8972, 0.557, 0.0688], ["Se", 0.5635, 0.2252, 0.0092], ["Se", 0.5636, 0.2257, 0.1251], ["Mo", 0.066, 0.8922, 0.0687], ["Se", 0.7305, 0.5565, 0.0107], ["Se", 0.7296, 0.557, 0.1274], ["Mo", 0.0645, 0.3917, 0.0683], ["Se", 0.7319, 0.0578, 0.0093], ["Se", 0.7293, 0.0577, 0.127], ["O", 0.798, 0.5573, 0.8658], ["Ba", 0.2227, 0.2943, 0.8176], ["Ta", 0.0685, 0.9314, 0.8496], ["Ta", 0.7048, 0.0021, 0.3416], ["Ba", 0.5504, 0.2169, 0.3753], ["O", 0.8083, 0.4284, 0.4993], ["Ba", 0.5357, 0.4112, 0.497], ["Ta", 0.009, 0.5873, 0.3646], ["O", 0.3334, 0.4516, 0.4605], ["O", 0.072, 0.5636, 0.7828], ["Ba", 0.5446, 0.083, 0.2296], ["Ba", 0.0435, 0.6067, 0.8712], ["O", 0.4502, 0.9887, 0.6377], ["O", 0.2125, 0.3333, 0.2704], ["Ba", 0.2479, 0.6125, 0.4901], ["O", 0.3145, 0.8773, 0.4785], ["O", 0.8649, 0.4057, 0.7293], ["Ta", 0.8668, 0.4251, 0.6622], ["O", 0.3432, 0.515, 0.8783], ["O", 0.6141, 0.5585, 0.3619], ["O", 0.9882, 0.2635, 0.7795], ["O", 0.4571, 0.3485, 0.8655], ["O", 0.344, 0.1727, 0.7149], ["O", 0.338, 0.6523, 0.5817], ["O", 0.1047, 0.0454, 0.7791], ["Ba", 0.9609, 0.6959, 0.4873], ["O", 0.1407, 0.0438, 0.2877], ["O", 0.9126, 0.7133, 0.3898], ["Ba", 0.4896, 0.9796, 0.5466], ["O", 0.3013, 0.2072, 0.4452], ["Ta", 0.2381, 0.0193, 0.7493], ["O", 0.7156, 0.6667, 0.4579], ["Ta", 0.4553, 0.582, 0.5899], ["Ba", 0.8212, 0.9825, 0.7684], ["O", 0.5338, 0.5848, 0.6469], ["O", 0.1185, 0.9502, 0.4717], ["O", 0.505, 0.8293, 0.4755], ["Ba", 0.7376, 0.8861, 0.5028], ["O", 0.6823, 0.3302, 0.6594], ["O", 0.8903, 0.331, 0.8603], ["Ta", 0.0578, 0.4223, 0.7452], ["O", 0.7839, 0.8821, 0.3843], ["O", 0.6438, 0.2867, 0.836], ["O", 0.3687, 0.2732, 0.337], ["O", 0.375, 0.0316, 0.7888], ["O", 0.241, 0.4767, 0.7514], ["O", 0.5955, 0.6134, 0.8472], ["O", 0.0961, 0.7448, 0.3273], ["Ba", 0.6429, 0.4673, 0.2769], ["Ba", 0.9055, 0.6675, 0.7507], ["Ta", 0.6295, 0.4459, 0.837], ["O", 0.7789, 0.7838, 0.7188], ["O", 0.5139, 0.1669, 0.4655], ["Ta", 0.7699, 0.303, 0.5457], ["Ta", 0.1144, 0.9822, 0.5527], ["Ba", 0.0784, 0.008, 0.3795], ["Ta", 0.2813, 0.2196, 0.2794], ["O", 0.8384, 0.4482, 0.346], ["O", 0.1352, 0.064, 0.6109], ["O", 0.4263, 0.7657, 0.692], ["Ba", 0.6065, 0.2252, 0.744], ["Ta", 0.4946, 0.7015, 0.8595], ["O", 0.0617, 0.5788, 0.2372], ["O", 0.0828, 0.3574, 0.5014], ["O", 0.6333, 0.4686, 0.7721], ["Ba", 0.7977, 0.7658, 0.6303], ["Ba", 0.9645, 0.3258, 0.2821], ["O", 0.7711, 0.967, 0.2811], ["O", 0.667, 0.0395, 0.7107], ["O", 0.1784, 0.8657, 0.7126], ["O", 0.0384, 0.8242, 0.9028], ["O", 0.2047, 0.0985, 0.8706], ["O", 0.752, 0.3324, 0.2329], ["O", 0.6003, 0.2573, 0.5637], ["O", 0.0366, 0.5697, 0.429], ["O", 0.3469, 0.9937, 0.4011], ["O", 0.6117, 0.0076, 0.4008], ["O", 0.644, 0.8948, 0.6139], ["Ta", 0.6292, 0.7863, 0.2653], ["Ta", 0.5559, 0.9238, 0.6641], ["Ba", 0.3101, 0.7717, 0.7727], ["O", 0.32, 0.0835, 0.535], ["O", 0.123, 0.1533, 0.523], ["O", 0.7625, 0.1507, 0.5205], ["O", 0.7413, 0.7127, 0.2502], ["Ba", 0.8915, 0.2884, 0.4327], ["Ba", 0.7819, 0.7425, 0.9109], ["O", 0.2833, 0.8953, 0.2307], ["Ba", 0.4324, 0.1157, 0.8778], ["Ba", 0.0252, 0.8053, 0.2512], ["O", 0.1113, 0.5119, 0.3413], ["O", 0.0447, 0.4192, 0.6752], ["Ta", 0.7469, 0.7037, 0.3947], ["Ba", 0.4108, 0.2136, 0.6251], ["O", 0.6116, 0.0792, 0.3125], ["Ta", 0.318, 0.0551, 0.467], ["O", 0.1116, 0.8255, 0.8099], ["O", 0.4232, 0.245, 0.2399], ["O", 0.5398, 0.8314, 0.2219], ["O", 0.5978, 0.8125, 0.9059], ["Ba", 0.3001, 0.7294, 0.2939], ["Ta", 0.179, 0.279, 0.4716], ["Ba", 0.3495, 0.4913, 0.3643], ["O", 0.3347, 0.7466, 0.8692], ["O", 0.4635, 0.5847, 0.2743], ["O", 0.3575, 0.3991, 0.575], ["Ba", 0.0874, 0.2799, 0.5917], ["O", 0.8958, 0.9069, 0.8444], ["O", 0.1327, 0.828, 0.565], ["O", 0.532, 0.7867, 0.8013], ["O", 0.9236, 0.8751, 0.5478], ["O", 0.3439, 0.7266, 0.3938], ["O", 0.5613, 0.7991, 0.3261], ["O", 0.0728, 0.2182, 0.4189], ["O", 0.8647, 0.158, 0.3536], ["Ba", 0.5248, 0.6083, 0.735], ["Ta", 0.4335, 0.8847, 0.4255], ["Ba", 0.1974, 0.7409, 0.6365], ["O", 0.5992, 0.6486, 0.5493], ["O", 0.8961, 0.3696, 0.5969], ["O", 0.9211, 0.6056, 0.6572], ["H", 0.2822, 0.8381, 0.2055], ["H", 0.3996, 0.5272, 0.2507], ["H", 0.83, 0.4092, 0.2193], ["H", 0.0912, 0.5721, 0.2059], ["H", 0.798, 0.3127, 0.8524], ["H", 0.3878, 0.462, 0.8843], ["H", 0.3426, 0.7705, 0.9021], ["H", 0.918, 0.3002, 0.8324]]}, "definitions": "The barrier for holes is the channel's valence edge less the insulator's, and that for electrons is the insulator's conduction edge less the channel's. By our own rule, the glass's valence edge passes over one filled level for every 20 anions, which in oxides usually puts it 0.2 to 0.7 eV under the highest, and with nitrogen can put it further. Its conduction edge passes over up to as many empty levels that are spread over fewer than ten atoms.", "run_times": ["r²SCAN and HSE06 on the channel in our DFT code, 2 runs (3 to 12 atoms): 10 to 58 s each on 16 vCPUs (AMD EPYC).", "melt, quench and vibrations of the glass with PET-MAD, 6 runs (91 atoms): 1,327 to 1,896 s each on 4 vCPUs (AMD EPYC).", "r²SCAN relaxation of the glass in our DFT code, 6 runs (91 atoms): 195 to 1,430 s each on 16 vCPUs (AMD EPYC, Intel Xeon).", "levels of the glass in our DFT code, once with HSE06 and twice with dielectric-dependent PBE0, 6 runs (91 atoms): 225 to 419 s each on 16 vCPUs (AMD EPYC).", "melt and quench of the film with PET-MAD, 16 runs (129 atoms): 1,557 to 2,532 s each on 4 vCPUs (AMD EPYC).", "relaxation of the sheet on the film with PET-MAD and D3, 16 runs (165 atoms): 388 to 920 s each on 4 vCPUs (AMD EPYC).", "r²SCAN+rVV10 relaxation of the stack in our DFT code, 16 runs (165 atoms): 110 to 252 s each on 16 vCPUs (AMD EPYC, Intel Xeon)."]}